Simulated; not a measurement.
{"formula": "Rh5Ga6", "space_group": "Immm", "property": "plasma frequency and Fermi velocity", "method": {"name": "r²SCAN", "program": "The DFT code and BoltzTraP2 26.3.1", "known_error": "In our tests on 28 metals, its plasma frequencies missed the measured ones by 13% in the median and were mostly too high, most of all in the magnets Fe and FeSn, at 1.7 and 2.6 times the measured."}, "notes": ["BoltzTraP2 interpolated the bands from 578 irreducible k-points. The sums over the Fermi surface are at 300 K, without spin–orbit coupling. The plasma frequency is Drude's, unscreened. All electrons are taken to have one mean free path λ, which isn't calculated. Correlations that make electrons heavier are left out."], "structure": {"cell": {"a": 4.24, "b": 5.828, "c": 12.732}, "sites": [["Rh", "2a", 0, 0, 0], ["Rh", "4i", 0, 0, 0.3271], ["Rh", "4j", 0.5, 0, 0.1608], ["Ga", "4h", 0, 0.2311, 0.5], ["Ga", "8l", 0, 0.2599, 0.1612]], "relaxed_in": "r²SCAN", "starting_structure": "a calculated one from the Alexandria database"}, "values": {"plasma_frequency_eV": 4.16, "rms_fermi_velocity_1e5_m_per_s": 5.68, "resistivity_times_mean_free_path_1e-16_ohm_m2": 17.5, "lowest_plasma_frequency_eV": 3.21, "highest_plasma_frequency_eV": 5.52, "resistivity_times_mean_free_path_along_best_axis_1e-16_ohm_m2": 9.82, "resistivity_times_mean_free_path_along_worst_axis_1e-16_ohm_m2": 31.2}, "ground_state": {"method": "r²SCAN", "program": "dft", "energy_above_hull_meV_per_atom": 10, "magnetic_order": "none"}, "notes_on_the_results": {"notes": ["The plasma frequency is 5.52 eV along a, 3.35 along c and 3.21 along b, with a root mean square of 4.16. On their own k-mesh, these sums have 0.29 states per eV and atom at the Fermi level.", "The resistivity times λ is 9.82 × 10⁻¹⁶ Ω m² along a, 26.4 along c and 31.2 along b, with a harmonic mean of 17.5."]}, "run_times": {"this_property": ["r²SCAN single point with band energies, 5 runs (11 atoms, 320 k-points): from 9 s (bands at 93 k-points) to 22 s (bands at 320 k-points) on 16 vCPUs (AMD EPYC), summing to 79 s.", "BoltzTraP2, band interpolation and Boltzmann transport, 3 runs (11 atoms, 5 bands): from 6 s (93 irreducible k-points) to 7 s (578 irreducible k-points) on 4 vCPUs (AMD EPYC), summing to 20 s.", "Together these used 22 vCPU-minutes."]}}